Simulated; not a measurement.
{"formula": "TlSn2MoF8", "space_group": "P-1", "property": "refractive index and optical absorption", "method": {"name": "r²SCAN+U by independent particles, moved to HSE06's gap, without excitons, local fields, phonons or spin–orbit coupling", "program": "dft", "known_error": "We have no test on magnets, and in our tests on 54 other crystals with direct gaps over 1.2 eV, it missed the refractive index measured below the gap by 3% on average."}, "notes": ["In a magnet one shift for all transitions is crude, and those within an ion's own shell, which colour many such crystals, are missing. With Tl, spin–orbit coupling could lower the edge by anything from almost nothing to about 1.2 eV, and no value from this spectrum is corrected for that. If p, d or f levels of Tl form a band edge, spin–orbit coupling mixes them, which can brighten a weak or forbidden transition, though not one that parity forbids, and can shrink the spread between polarisations.", "Spin–orbit coupling, which is left out, may change the gap and this spectrum.", "The onsets share the error of HSE06's gap. In our one test on a magnet of a 4d or 5d metal HSE06's gap was about 2 eV wider than the measured one, and in 44 magnetic insulators of 3d metals it missed by 0.7 eV on average.", "Coordinates of k are in the reciprocal axes of the conventional cell.", "The remaining notes are on the crystal's structure and ground state.", "The gap in r²SCAN+U may be too narrow, but a U on Mo or W can also open a gap in a crystal that is really a metal.", "r²SCAN+U can choose the wrong magnetic order, or give one to a crystal that really has none."], "caution": "The crystal's structure or ground state is in some doubt; see the notes after the results.", "structure": {"cell": {"a": 4.871, "b": 5.176, "c": 8.215, "alpha": 81.47, "beta": 87, "gamma": 90.55}, "sites": [["Tl", "1a", 0, 0, 0], ["Sn", "2i", 0.4649, 0.4608, 0.746], ["Mo", "1b", 0, 0, 0.5], ["F", "2i", 0.1963, 0.8214, 0.3191], ["F", "2i", 0.2523, 0.8509, 0.6862], ["F", "2i", 0.2766, 0.319, 0.449], ["F", "2i", 0.2609, 0.4085, 0.105]], "relaxed_in": "r²SCAN+U (U = 2.7 eV on Mo)", "starting_structure": "a calculated one from the Alexandria database"}, "values": {"refractive_index_at_long_wavelengths": 1.87, "electronic_permittivity": 3.51, "refractive_index_at_589_nm": 1.95, "refractive_index_at_589_nm_by_polarisation": {"at 39° from c": 1.88, "at 28° from a": 1.9, "at 52° from c": 2.07}, "birefringence_at_long_wavelengths": 0.119, "birefringence_at_589_nm": 0.184, "abbe_number": 13, "onset_of_direct_absorption_at_1_per_μm_eV": 3.11, "onset_above_band_gap_eV": 0.42, "onset_of_direct_absorption_at_10_per_μm_eV": 3.77, "direct_absorption_at_589_nm_per_μm": 0, "efficiency_of_an_ideal_solar_cell_0.5_μm_thick_by_direct_absorption_percent": 3.0}, "ground_state": {"method": "r²SCAN+U", "program": "dft", "energy_above_hull_meV_per_atom": 27, "magnetic_order": "ferromagnetic", "kind_of_order_is_decided_in_this_method": false}, "notes_on_the_results": {"notes": ["Every transition is moved up by 0.01 eV, which makes the least direct gap 2.81 eV, as in HSE06. The band gap in HSE06 is 2.69 eV, and without phonons nothing is absorbed between the two.", "The transition across r²SCAN+U's least direct gap, at the zone-boundary point k = (0.5, 0.5, 0.5), is forbidden or nearly so: its Kane energy 2|p|²/m is under 0.01 eV. The first transition at that point whose mean Kane energy is 1 eV or more lies 0.28 eV higher.", "Direct absorption that is under 1 per μm, but can still matter in a thick piece, begins at the least direct gap of 2.81 eV.", "Some polarisation reaches 1 per μm at 3.08 eV, and at 3.69 eV all of them do, a spread of 0.61 eV. The first polarisation lies at 45° from b and the last at 36° from b, 81° apart.", "Up to 10 eV, the mean ε₂, smoothed by 0.1 eV, has peaks of 3.0 at 5.4 eV, 2.9 at 7.4 eV and 2.8 at 8.4 eV.", "Sunlight (AM1.5G) offers 4.1 mA/cm² above the band gap of 2.69 eV, of which a film 500 nm thick on a mirror, with no reflection at its front, absorbs 1.4 by direct transitions. With only the radiative loss of a perfect absorber with that gap, a film's efficiency would be 3.0%.", "The remaining notes are on the crystal's structure and ground state.", "The crystal's relaxation moved far from the starting structure.", "The magnetic order is undecided, since the lowest states are too close to rank with confidence.", "The gap depends on the order: in r²SCAN+U and on the same k-points, another state, with opposed spins and no net moment, has a gap that is 0.20 eV wider."]}, "run_times": {"this_property": ["HSE06 single point with band energies (12 atoms, 36 k-points, bands at 6 k-points, spin-polarised): 53 s on 16 vCPUs (Intel Xeon).", "PBEsol+U single point (12 atoms, 18 k-points, spin-polarised): 13 s on 4 vCPUs (Intel Xeon).", "HSE06 single point (12 atoms, 36 k-points, spin-polarised): 24 s on 16 vCPUs (Intel Xeon).", "r²SCAN+U single point with independent-particle optics (12 atoms, 196 k-points, 98-point k-mesh for the optics, 104 bands, k·p interpolation between the k-points, spin-polarised): 92 s on 16 vCPUs (Intel Xeon).", "r²SCAN+U single point with independent-particle optics (12 atoms, 196 k-points, 1 k-point for the optics, 26 empty bands, spin-polarised): 48 s on 16 vCPUs (Intel Xeon).", "Together these used 59 vCPU-minutes."]}}